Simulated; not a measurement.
{"material": "amorphous Al₀.₆Sr₀.₄O₁.₃ on GaN", "family": "amorphous insulators on GaN and silicon carbide", "design": {"channel": "GaN", "host": "Al", "guest": "Sr", "share": 0.4, "nitrogen": 0}, "what": "one periodic stack of amorphous Al₀.₆Sr₀.₄O₁.₃ and GaN(0001), with two interfaces", "formula": "Al32Ga120Sr21H18N120O78", "method": "Quenched from the melt with the learned potential PET-MAD, and partly relaxed in r²SCAN with the channel's inner planes held. The barriers use this stack's line-up, HSE06 edges for the channel, and dielectric-dependent PBE0 edges for the vibrating glass. The channel is two mirrored halves, whose backs are capped with hydrogen and face each other across a gap.", "check_against_measurements": {"summary": "Barriers for holes were compared with 18 photoemission values from three groups, mostly of simple oxides on GaN. A change of insulator within one group's values was 0.63 eV off, against 1.03 eV for predicting no change, but among the metal oxides alone it was hardly better than predicting no change. Barriers for electrons failed the same check (1.6 eV off, no better than no change), and oxynitrides, the interface's own dipole and the other properties are unchecked.", "properties": {"barrier for holes": {"bar": "missed, with an error in a change of 0.63 eV, where 0.5 was allowed and predicting no change gives 1.03", "least_change_taken_as_resolved": "0.65 eV"}}, "failed": {"barrier for electrons": "an error in a change of 1.63 eV, against a bar of 0.50 and 1.60 for predicting no change"}}, "caveats": ["The hybrid's gaps of these glasses can miss those of real films by about 2 eV either way. Silica's is 9.9 eV against a measured 8.9 (Afanas'ev and Stesmans, 2000), and MgO's barriers on GaN are 2.3 eV for holes and 0.1 for electrons, against a measured 1.2 and 2.8 (Supardan and colleagues, 2019)."], "caution": "Some of these results are doubtful; see the notes after them.", "against_photoemission": "This very pair wasn't compared. In the check's Al₂O₃ on GaN, the insulator's conduction edge over the channel's valence edge is 0.13 eV above the median of 3 series of measurements (whose values span 0.8 eV), and the barrier for holes is within 0.1 eV of the median of 2 series of measurements (whose values span 0.8 eV). In the check's Al₀.₆₄Ti₀.₃₆O₁.₆₈ on GaN, the insulator's conduction edge over the channel's valence edge is 1.55 eV above one group's measured value, and the barrier for holes is 0.66 eV above one group's measured value. This design may miss by another amount.", "quench_ps": 13.8, "barriers_ev": {"electrons": 2.222, "holes": 0.781}, "r2scan_gap_at_one_k_point_ev": 1.605, "largest_force_left_ev_angstrom": 0.072, "structure_from_learned_potential": {"lattice_angstrom": [[9.567, 5.524, 0.0], [-9.567, 5.524, 0.0], [0.0, 0.0, 49.172]], "sites_fractional": [["Ga", 0.9959, 0.4947, 0.5709], ["Ga", 0.1646, 0.8313, 0.5713], ["Ga", 1.0, 0.9966, 0.5696], ["Ga", 0.1608, 0.3291, 0.5693], ["Ga", 0.3303, 0.6664, 0.5699], ["Ga", 0.3298, 0.1628, 0.5707], ["Ga", 0.4933, 0.4973, 0.5713], ["Ga", 0.6658, 0.8307, 0.5713], ["Ga", 0.494, 0.9972, 0.568], ["Ga", 0.6674, 0.3353, 0.5624], ["Ga", 0.8229, 0.657, 0.5751], ["Ga", 0.828, 0.1593, 0.5699], ["N", 0.1619, 0.6637, 0.5576], ["N", 0.3282, 0.998, 0.5567], ["N", 0.1654, 0.1638, 0.5566], ["N", 0.329, 0.4986, 0.5573], ["N", 0.5014, 0.8334, 0.557], ["N", 0.4976, 0.3322, 0.5575], ["N", 0.6615, 0.6618, 0.5587], ["N", 0.8312, 0.9962, 0.557], ["N", 0.6644, 0.1653, 0.5572], ["N", 0.8332, 0.5012, 0.5566], ["N", 0.9931, 0.8237, 0.5591], ["N", 0.9929, 0.3261, 0.5572], ["Ga", 0.1663, 0.6667, 0.5181], ["Ga", 0.3316, 0.9995, 0.5174], ["Ga", 0.1662, 0.1661, 0.5175], ["Ga", 0.3329, 0.5002, 0.5178], ["Ga", 0.5007, 0.8324, 0.5176], ["Ga", 0.4975, 0.3334, 0.517], ["Ga", 0.6668, 0.6661, 0.5187], ["Ga", 0.8331, 0.999, 0.5176], ["Ga", 0.6669, 0.165, 0.5165], ["Ga", 0.8361, 0.5033, 0.5171], ["Ga", 0.9988, 0.8312, 0.5188], ["Ga", 0.9993, 0.3327, 0.5177], ["N", 0.0, 0.5, 0.5048], ["N", 0.1667, 0.8333, 0.5048], ["N", 0.0, 0.0, 0.5048], ["N", 0.1667, 0.3333, 0.5048], ["N", 0.3333, 0.6667, 0.5048], ["N", 0.3333, 0.1667, 0.5048], ["N", 0.5, 0.5, 0.5048], ["N", 0.6667, 0.8333, 0.5048], ["N", 0.5, 0.0, 0.5048], ["N", 0.6667, 0.3333, 0.5048], ["N", 0.8333, 0.6667, 0.5048], ["N", 0.8333, 0.1667, 0.5048], ["Ga", 0.0, 0.5, 0.465], ["Ga", 0.1667, 0.8333, 0.465], ["Ga", 0.0, 0.0, 0.465], ["Ga", 0.1667, 0.3333, 0.465], ["Ga", 0.3333, 0.6667, 0.465], ["Ga", 0.3333, 0.1667, 0.465], ["Ga", 0.5, 0.5, 0.465], ["Ga", 0.6667, 0.8333, 0.465], ["Ga", 0.5, 0.0, 0.465], ["Ga", 0.6667, 0.3333, 0.465], ["Ga", 0.8333, 0.6667, 0.465], ["Ga", 0.8333, 0.1667, 0.465], ["N", 0.1667, 0.6667, 0.4519], ["N", 0.3333, 1.0, 0.4519], ["N", 0.1667, 0.1667, 0.4519], ["N", 0.3333, 0.5, 0.4519], ["N", 0.5, 0.8333, 0.4519], ["N", 0.5, 0.3333, 0.4519], ["N", 0.6667, 0.6667, 0.4519], ["N", 0.8333, 1.0, 0.4519], ["N", 0.6667, 0.1667, 0.4519], ["N", 0.8333, 0.5, 0.4519], ["N", 0.0, 0.8333, 0.4519], ["N", 1.0, 0.3333, 0.4519], ["Ga", 0.1667, 0.6667, 0.4121], ["Ga", 0.3333, 1.0, 0.4121], ["Ga", 0.1667, 0.1667, 0.4121], ["Ga", 0.3333, 0.5, 0.4121], ["Ga", 0.5, 0.8333, 0.4121], ["Ga", 0.5, 0.3333, 0.4121], ["Ga", 0.6667, 0.6667, 0.4121], ["Ga", 0.8333, 1.0, 0.4121], ["Ga", 0.6667, 0.1667, 0.4121], ["Ga", 0.8333, 0.5, 0.4121], ["Ga", 0.0, 0.8333, 0.4121], ["Ga", 1.0, 0.3333, 0.4121], ["N", 0.0, 0.5, 0.3991], ["N", 0.1667, 0.8333, 0.3991], ["N", 0.0, 0.0, 0.3991], ["N", 0.1667, 0.3333, 0.3991], ["N", 0.3333, 0.6667, 0.3991], ["N", 0.3333, 0.1667, 0.3991], ["N", 0.5, 0.5, 0.3991], ["N", 0.6667, 0.8333, 0.3991], ["N", 0.5, 0.0, 0.3991], ["N", 0.6667, 0.3333, 0.3991], ["N", 0.8333, 0.6667, 0.3991], ["N", 0.8333, 0.1667, 0.3991], ["Ga", 0.0, 0.5, 0.3593], ["Ga", 0.1667, 0.8333, 0.3593], ["Ga", 0.0, 0.0, 0.3593], ["Ga", 0.1667, 0.3333, 0.3593], ["Ga", 0.3333, 0.6667, 0.3593], ["Ga", 0.3333, 0.1667, 0.3593], ["Ga", 0.5, 0.5, 0.3593], ["Ga", 0.6667, 0.8333, 0.3593], ["Ga", 0.5, 0.0, 0.3593], ["Ga", 0.6667, 0.3333, 0.3593], ["Ga", 0.8333, 0.6667, 0.3593], ["Ga", 0.8333, 0.1667, 0.3593], ["N", 0.1667, 0.6667, 0.3463], ["N", 0.3333, 1.0, 0.3463], ["N", 0.1667, 0.1667, 0.3463], ["N", 0.3333, 0.5, 0.3463], ["N", 0.5, 0.8333, 0.3463], ["N", 0.5, 0.3333, 0.3463], ["N", 0.6667, 0.6667, 0.3463], ["N", 0.8333, 1.0, 0.3463], ["N", 0.6667, 0.1667, 0.3463], ["N", 0.8333, 0.5, 0.3463], ["N", 0.0, 0.8333, 0.3463], ["N", 1.0, 0.3333, 0.3463], ["H", 0.3333, 1.0, 0.3256], ["H", 0.1667, 0.1667, 0.3256], ["H", 0.3333, 0.5, 0.3256], ["H", 0.5, 0.8333, 0.3256], ["H", 0.6667, 0.6667, 0.3256], ["H", 0.6667, 0.1667, 0.3256], ["H", 0.8333, 0.5, 0.3256], ["H", 0.0, 0.8333, 0.3256], ["H", 1.0, 0.3333, 0.3256], ["Ga", 0.0056, 0.5044, 0.0063], ["Ga", 0.1684, 0.8437, 0.9976], ["Ga", 0.0053, 0.0091, 0.9995], ["Ga", 0.1751, 0.3432, 0.0007], ["Ga", 0.3484, 0.6726, 0.9962], ["Ga", 0.3387, 0.1717, 0.0024], ["Ga", 0.5071, 0.5049, 0.0012], ["Ga", 0.6753, 0.8425, 0.0011], ["Ga", 0.5032, 0.0024, 0.0007], ["Ga", 0.6695, 0.3341, 0.0015], ["Ga", 0.8369, 0.6711, 0.998], ["Ga", 0.8371, 0.1702, 0.9999], ["N", 0.1757, 0.6743, 0.0095], ["N", 0.3355, 0.0019, 0.0137], ["N", 0.1722, 0.1738, 0.0136], ["N", 0.3413, 0.5075, 0.013], ["N", 0.5035, 0.837, 0.0132], ["N", 0.5051, 0.3382, 0.0141], ["N", 0.6735, 0.6721, 0.0135], ["N", 0.8411, 0.0076, 0.0137], ["N", 0.6721, 0.1703, 0.0135], ["N", 0.8371, 0.5034, 0.013], ["N", 0.9994, 0.8374, 0.0123], ["N", 0.0036, 0.3373, 0.0141], ["Ga", 0.1709, 0.6704, 0.0523], ["Ga", 0.3336, 0.9998, 0.0529], ["Ga", 0.1668, 0.1671, 0.053], ["Ga", 0.3347, 0.5015, 0.0526], ["Ga", 0.5003, 0.8334, 0.0526], ["Ga", 0.5003, 0.3341, 0.0535], ["Ga", 0.6681, 0.6677, 0.0527], ["Ga", 0.8346, 0.0007, 0.053], ["Ga", 0.6674, 0.1666, 0.053], ["Ga", 0.8324, 0.5008, 0.0534], ["Ga", 0.9994, 0.8338, 0.0521], ["Ga", 0.9999, 0.3319, 0.0537], ["N", 0.0, 0.5, 0.0658], ["N", 0.1667, 0.8333, 0.0658], ["N", 0.0, 0.0, 0.0658], ["N", 0.1667, 0.3333, 0.0658], ["N", 0.3333, 0.6667, 0.0658], ["N", 0.3333, 0.1667, 0.0658], ["N", 0.5, 0.5, 0.0658], ["N", 0.6667, 0.8333, 0.0658], ["N", 0.5, 0.0, 0.0658], ["N", 0.6667, 0.3333, 0.0658], ["N", 0.8333, 0.6667, 0.0658], ["N", 0.8333, 0.1667, 0.0658], ["Ga", 0.0, 0.5, 0.1056], ["Ga", 0.1667, 0.8333, 0.1056], ["Ga", 0.0, 0.0, 0.1056], ["Ga", 0.1667, 0.3333, 0.1056], ["Ga", 0.3333, 0.6667, 0.1056], ["Ga", 0.3333, 0.1667, 0.1056], ["Ga", 0.5, 0.5, 0.1056], ["Ga", 0.6667, 0.8333, 0.1056], ["Ga", 0.5, 0.0, 0.1056], ["Ga", 0.6667, 0.3333, 0.1056], ["Ga", 0.8333, 0.6667, 0.1056], ["Ga", 0.8333, 0.1667, 0.1056], ["N", 0.1667, 0.6667, 0.1187], ["N", 0.3333, 1.0, 0.1187], ["N", 0.1667, 0.1667, 0.1187], ["N", 0.3333, 0.5, 0.1187], ["N", 0.5, 0.8333, 0.1187], ["N", 0.5, 0.3333, 0.1187], ["N", 0.6667, 0.6667, 0.1187], ["N", 0.8333, 1.0, 0.1187], ["N", 0.6667, 0.1667, 0.1187], ["N", 0.8333, 0.5, 0.1187], ["N", 0.0, 0.8333, 0.1187], ["N", 1.0, 0.3333, 0.1187], ["Ga", 0.1667, 0.6667, 0.1585], ["Ga", 0.3333, 1.0, 0.1585], ["Ga", 0.1667, 0.1667, 0.1585], ["Ga", 0.3333, 0.5, 0.1585], ["Ga", 0.5, 0.8333, 0.1585], ["Ga", 0.5, 0.3333, 0.1585], ["Ga", 0.6667, 0.6667, 0.1585], ["Ga", 0.8333, 1.0, 0.1585], ["Ga", 0.6667, 0.1667, 0.1585], ["Ga", 0.8333, 0.5, 0.1585], ["Ga", 0.0, 0.8333, 0.1585], ["Ga", 1.0, 0.3333, 0.1585], ["N", 0.0, 0.5, 0.1715], ["N", 0.1667, 0.8333, 0.1715], ["N", 0.0, 0.0, 0.1715], ["N", 0.1667, 0.3333, 0.1715], ["N", 0.3333, 0.6667, 0.1715], ["N", 0.3333, 0.1667, 0.1715], ["N", 0.5, 0.5, 0.1715], ["N", 0.6667, 0.8333, 0.1715], ["N", 0.5, 0.0, 0.1715], ["N", 0.6667, 0.3333, 0.1715], ["N", 0.8333, 0.6667, 0.1715], ["N", 0.8333, 0.1667, 0.1715], ["Ga", 0.0, 0.5, 0.2113], ["Ga", 0.1667, 0.8333, 0.2113], ["Ga", 0.0, 0.0, 0.2113], ["Ga", 0.1667, 0.3333, 0.2113], ["Ga", 0.3333, 0.6667, 0.2113], ["Ga", 0.3333, 0.1667, 0.2113], ["Ga", 0.5, 0.5, 0.2113], ["Ga", 0.6667, 0.8333, 0.2113], ["Ga", 0.5, 0.0, 0.2113], ["Ga", 0.6667, 0.3333, 0.2113], ["Ga", 0.8333, 0.6667, 0.2113], ["Ga", 0.8333, 0.1667, 0.2113], ["N", 0.1667, 0.6667, 0.2243], ["N", 0.3333, 1.0, 0.2243], ["N", 0.1667, 0.1667, 0.2243], ["N", 0.3333, 0.5, 0.2243], ["N", 0.5, 0.8333, 0.2243], ["N", 0.5, 0.3333, 0.2243], ["N", 0.6667, 0.6667, 0.2243], ["N", 0.8333, 1.0, 0.2243], ["N", 0.6667, 0.1667, 0.2243], ["N", 0.8333, 0.5, 0.2243], ["N", 0.0, 0.8333, 0.2243], ["N", 1.0, 0.3333, 0.2243], ["H", 0.3333, 1.0, 0.245], ["H", 0.1667, 0.1667, 0.245], ["H", 0.3333, 0.5, 0.245], ["H", 0.5, 0.8333, 0.245], ["H", 0.6667, 0.6667, 0.245], ["H", 0.6667, 0.1667, 0.245], ["H", 0.8333, 0.5, 0.245], ["H", 0.0, 0.8333, 0.245], ["H", 1.0, 0.3333, 0.245], ["O", 0.3639, 0.7386, 0.6984], ["O", 0.0955, 0.4395, 0.789], ["Al", 0.0366, 0.6273, 0.8797], ["Al", 0.6472, 0.1299, 0.7943], ["O", 0.2844, 0.2747, 0.6546], ["O", 0.0315, 0.3691, 0.7236], ["Al", 0.6282, 0.0616, 0.628], ["O", 0.8938, 0.6462, 0.8668], ["O", 0.5302, 0.0472, 0.6974], ["O", 0.641, 0.3306, 0.9636], ["O", 0.8586, 0.1716, 0.9631], ["O", 0.0451, 0.4862, 0.6709], ["Al", 0.9543, 0.9353, 0.7399], ["Al", 0.4972, 0.1672, 0.951], ["O", 0.1507, 0.7227, 0.8519], ["O", 0.6277, 0.6096, 0.865], ["O", 0.1582, 0.3194, 0.6064], ["O", 0.5107, 0.9865, 0.8584], ["Sr", 0.0062, 0.2017, 0.7784], ["O", 0.1215, 0.8668, 0.8064], ["Al", 0.0243, 0.7215, 0.8291], ["Sr", 0.4979, 0.6707, 0.636], ["O", 0.268, 0.9477, 0.6913], ["O", 0.8068, 0.2815, 0.7864], ["Al", 0.5576, 0.6871, 0.9505], ["O", 0.8273, 0.6331, 0.9613], ["Al", 0.5053, 0.1401, 0.8483], ["O", 0.3329, 0.1851, 0.6075], ["O", 0.9964, 0.8124, 0.6705], ["O", 0.0425, 0.0642, 0.9618], ["Sr", 0.6041, 0.4018, 0.6366], ["O", 0.299, 0.5132, 0.6643], ["Al", 0.379, 0.4207, 0.6782], ["Al", 0.2726, 0.2382, 0.738], ["Sr", 0.677, 0.0266, 0.9313], ["O", 0.0473, 0.6382, 0.7092], ["O", 0.3493, 0.1715, 0.9641], ["O", 0.9923, 0.9966, 0.6067], ["O", 0.0192, 0.8219, 0.7309], ["Al", 0.6719, 0.4924, 0.9493], ["O", 0.3942, 0.1802, 0.7339], ["O", 0.739, 0.8934, 0.8491], ["Al", 0.0359, 0.6775, 0.7452], ["O", 0.3853, 0.4637, 0.9032], ["O", 0.0405, 0.2597, 0.9161], ["O", 0.7892, 0.1103, 0.6083], ["Sr", 0.2637, 0.5374, 0.7507], ["Al", 0.9483, 0.458, 0.786], ["Sr", 0.3561, 0.8663, 0.7886], ["O", 0.8805, 0.0275, 0.6552], ["O", 0.3933, 0.6712, 0.9597], ["O", 0.5512, 0.5196, 0.8121], ["O", 0.1789, 0.0398, 0.9152], ["O", 0.3464, 0.7013, 0.6063], ["O", 0.6373, 0.702, 0.919], ["O", 0.971, 0.4678, 0.6067], ["O", 0.5583, 0.541, 0.6697], ["O", 0.632, 0.9789, 0.8089], ["Al", 0.9931, 0.9149, 0.8054], ["O", 0.7804, 0.3381, 0.7008], ["O", 0.5104, 0.1516, 0.9165], ["O", 0.5422, 0.5265, 0.9636], ["O", 0.4589, 0.4691, 0.6087], ["Sr", 0.6629, 0.3108, 0.7468], ["O", 0.3171, 0.4144, 0.845], ["O", 0.9565, 0.1951, 0.8638], ["O", 0.0953, 0.1024, 0.7322], ["Sr", 0.0001, 0.6487, 0.6352], ["Sr", 0.7176, 0.4645, 0.8319], ["Sr", 0.2295, 0.234, 0.8836], ["Sr", 0.1602, 0.0166, 0.6407], ["O", 0.5469, 0.1865, 0.8133], ["O", 0.1892, 0.714, 0.7594], ["Al", 0.9182, 0.0318, 0.8529], ["Sr", 0.2219, 0.5218, 0.9244], ["Sr", 0.9529, 0.8022, 0.9215], ["O", 0.681, 0.848, 0.9643], ["O", 0.7889, 0.6032, 0.6106], ["O", 0.1931, 0.8483, 0.6091], ["O", 0.4854, 0.0057, 0.6054], ["O", 0.3423, 0.1244, 0.8547], ["O", 0.9522, 0.5531, 0.8148], ["O", 0.8124, 0.9147, 0.7205], ["O", 0.1588, 0.3609, 0.9646], ["O", 0.6896, 0.8397, 0.609], ["O", 0.2607, 0.3018, 0.7693], ["Al", 0.8109, 0.7594, 0.859], ["O", 0.0192, 0.0671, 0.822], ["Al", 0.0221, 0.2106, 0.9501], ["Sr", 0.1658, 0.5088, 0.8363], ["O", 0.6951, 0.2152, 0.6472], ["Al", 0.8436, 0.9853, 0.6209], ["Al", 0.4812, 0.5618, 0.8404], ["O", 0.628, 0.292, 0.8655], ["Al", 0.229, 0.6121, 0.6756], ["O", 0.1491, 0.8829, 0.9628], ["Al", 0.6521, 0.2944, 0.9], ["Al", 0.0891, 0.811, 0.6985], ["Al", 0.3954, 0.8849, 0.6791], ["Al", 0.3431, 0.8405, 0.6221], ["O", 0.8942, 0.5247, 0.7578], ["Sr", 0.5823, 0.9053, 0.7326], ["O", 0.2519, 0.7612, 0.6548], ["O", 0.3044, 0.3544, 0.7102], ["Al", 0.9431, 0.2907, 0.8908], ["O", 0.9426, 0.915, 0.8748], ["O", 0.0396, 0.4686, 0.881], ["Sr", 0.2904, 0.9375, 0.8877], ["O", 0.5073, 0.9161, 0.649], ["Sr", 0.65, 0.759, 0.7935], ["Sr", 0.0432, 0.203, 0.6954], ["Sr", 0.3407, 0.2603, 0.8127], ["Al", 0.5635, 0.5498, 0.8992], ["Al", 0.5828, 0.8969, 0.8413], ["O", 0.1091, 0.7174, 0.9091], ["Sr", 0.9808, 0.3127, 0.6351], ["Al", 0.302, 0.3185, 0.6198], ["O", 0.8703, 0.7608, 0.8242], ["O", 0.7863, 0.2564, 0.9059], ["Al", 0.9644, 0.4507, 0.7039], ["O", 0.6511, 0.4541, 0.9137], ["O", 0.4666, 0.7143, 0.8348], ["O", 0.5027, 0.2455, 0.6796], ["O", 0.5143, 0.0305, 0.9642], ["O", 0.4742, 0.74, 0.7653], ["Al", 0.1876, 0.0446, 0.9496], ["Sr", 0.7777, 0.7929, 0.6798], ["Al", 0.6453, 0.2154, 0.6808], ["O", 0.5693, 0.0734, 0.7621], ["O", 0.9141, 0.9197, 0.7746], ["Al", 0.4042, 0.1125, 0.7033]]}, "structure_after_r2scan": {"lattice_angstrom": [[9.567, 5.524, 0.0], [-9.567, 5.524, 0.0], [0.0, 0.0, 49.172]], "sites_fractional": [["Ga", 0.9962, 0.494, 0.5712], ["Ga", 0.1648, 0.831, 0.5715], ["Ga", 0.9997, 0.9966, 0.5702], ["Ga", 0.1609, 0.3286, 0.5692], ["Ga", 0.3302, 0.6662, 0.5702], ["Ga", 0.3296, 0.1617, 0.5705], ["Ga", 0.4935, 0.4966, 0.5715], ["Ga", 0.6653, 0.83, 0.5714], ["Ga", 0.4943, 0.9968, 0.5683], ["Ga", 0.6679, 0.3353, 0.5631], ["Ga", 0.8224, 0.6559, 0.575], ["Ga", 0.8278, 0.1587, 0.5703], ["N", 0.1622, 0.6635, 0.5576], ["N", 0.3287, 0.9974, 0.5567], ["N", 0.1648, 0.1629, 0.5566], ["N", 0.3294, 0.4985, 0.5574], ["N", 0.5013, 0.8331, 0.5571], ["N", 0.4978, 0.3316, 0.5575], ["N", 0.6613, 0.6615, 0.5587], ["N", 0.8311, 0.9959, 0.5572], ["N", 0.6647, 0.1649, 0.5574], ["N", 0.8336, 0.5008, 0.5566], ["N", 0.9934, 0.8244, 0.5593], ["N", 0.9926, 0.3252, 0.5573], ["Ga", 0.1663, 0.6667, 0.5182], ["Ga", 0.3316, 0.9994, 0.5175], ["Ga", 0.1659, 0.1658, 0.5176], ["Ga", 0.333, 0.5003, 0.518], ["Ga", 0.5007, 0.8325, 0.5178], ["Ga", 0.4977, 0.3334, 0.5172], ["Ga", 0.6667, 0.6661, 0.5188], ["Ga", 0.8332, 0.999, 0.5179], ["Ga", 0.667, 0.1651, 0.5168], ["Ga", 0.836, 0.5032, 0.5173], ["Ga", 0.9988, 0.8313, 0.5191], ["Ga", 0.9992, 0.3325, 0.5179], ["N", 0.0, 0.5, 0.5048], ["N", 0.1667, 0.8333, 0.5048], ["N", 0.0, 0.0, 0.5048], ["N", 0.1667, 0.3333, 0.5048], ["N", 0.3333, 0.6667, 0.5048], ["N", 0.3333, 0.1667, 0.5048], ["N", 0.5, 0.5, 0.5048], ["N", 0.6667, 0.8333, 0.5048], ["N", 0.5, 0.0, 0.5048], ["N", 0.6667, 0.3333, 0.5048], ["N", 0.8333, 0.6667, 0.5048], ["N", 0.8333, 0.1667, 0.5048], ["Ga", 0.0, 0.5, 0.465], ["Ga", 0.1667, 0.8333, 0.465], ["Ga", 0.0, 0.0, 0.465], ["Ga", 0.1667, 0.3333, 0.465], ["Ga", 0.3333, 0.6667, 0.465], ["Ga", 0.3333, 0.1667, 0.465], ["Ga", 0.5, 0.5, 0.465], ["Ga", 0.6667, 0.8333, 0.465], ["Ga", 0.5, 0.0, 0.465], ["Ga", 0.6667, 0.3333, 0.465], ["Ga", 0.8333, 0.6667, 0.465], ["Ga", 0.8333, 0.1667, 0.465], ["N", 0.1667, 0.6667, 0.4519], ["N", 0.3333, 1.0, 0.4519], ["N", 0.1667, 0.1667, 0.4519], ["N", 0.3333, 0.5, 0.4519], ["N", 0.5, 0.8333, 0.4519], ["N", 0.5, 0.3333, 0.4519], ["N", 0.6667, 0.6667, 0.4519], ["N", 0.8333, 1.0, 0.4519], ["N", 0.6667, 0.1667, 0.4519], ["N", 0.8333, 0.5, 0.4519], ["N", 0.0, 0.8333, 0.4519], ["N", 1.0, 0.3333, 0.4519], ["Ga", 0.1667, 0.6667, 0.4121], ["Ga", 0.3333, 1.0, 0.4121], ["Ga", 0.1667, 0.1667, 0.4121], ["Ga", 0.3333, 0.5, 0.4121], ["Ga", 0.5, 0.8333, 0.4121], ["Ga", 0.5, 0.3333, 0.4121], ["Ga", 0.6667, 0.6667, 0.4121], ["Ga", 0.8333, 1.0, 0.4121], ["Ga", 0.6667, 0.1667, 0.4121], ["Ga", 0.8333, 0.5, 0.4121], ["Ga", 0.0, 0.8333, 0.4121], ["Ga", 1.0, 0.3333, 0.4121], ["N", 0.0, 0.5, 0.3991], ["N", 0.1667, 0.8333, 0.3991], ["N", 0.0, 0.0, 0.3991], ["N", 0.1667, 0.3333, 0.3991], ["N", 0.3333, 0.6667, 0.3991], ["N", 0.3333, 0.1667, 0.3991], ["N", 0.5, 0.5, 0.3991], ["N", 0.6667, 0.8333, 0.3991], ["N", 0.5, 0.0, 0.3991], ["N", 0.6667, 0.3333, 0.3991], ["N", 0.8333, 0.6667, 0.3991], ["N", 0.8333, 0.1667, 0.3991], ["Ga", 0.0, 0.5, 0.3593], ["Ga", 0.1667, 0.8333, 0.3593], ["Ga", 0.0, 0.0, 0.3593], ["Ga", 0.1667, 0.3333, 0.3593], ["Ga", 0.3333, 0.6667, 0.3593], ["Ga", 0.3333, 0.1667, 0.3593], ["Ga", 0.5, 0.5, 0.3593], ["Ga", 0.6667, 0.8333, 0.3593], ["Ga", 0.5, 0.0, 0.3593], ["Ga", 0.6667, 0.3333, 0.3593], ["Ga", 0.8333, 0.6667, 0.3593], ["Ga", 0.8333, 0.1667, 0.3593], ["N", 0.1667, 0.6667, 0.3463], ["N", 0.3333, 1.0, 0.3463], ["N", 0.1667, 0.1667, 0.3463], ["N", 0.3333, 0.5, 0.3463], ["N", 0.5, 0.8333, 0.3463], ["N", 0.5, 0.3333, 0.3463], ["N", 0.6667, 0.6667, 0.3463], ["N", 0.8333, 1.0, 0.3463], ["N", 0.6667, 0.1667, 0.3463], ["N", 0.8333, 0.5, 0.3463], ["N", 0.0, 0.8333, 0.3463], ["N", 1.0, 0.3333, 0.3463], ["H", 0.3333, 1.0, 0.3256], ["H", 0.1667, 0.1667, 0.3256], ["H", 0.3333, 0.5, 0.3256], ["H", 0.5, 0.8333, 0.3256], ["H", 0.6667, 0.6667, 0.3256], ["H", 0.6667, 0.1667, 0.3256], ["H", 0.8333, 0.5, 0.3256], ["H", 0.0, 0.8333, 0.3256], ["H", 1.0, 0.3333, 0.3256], ["Ga", 0.0044, 0.503, 0.0059], ["Ga", 0.1668, 0.8425, 0.9976], ["Ga", 0.0043, 0.0085, 0.9992], ["Ga", 0.1736, 0.3426, 0.0003], ["Ga", 0.3464, 0.6713, 0.9962], ["Ga", 0.3371, 0.1707, 0.002], ["Ga", 0.5053, 0.5036, 0.0014], ["Ga", 0.6738, 0.8411, 0.0007], ["Ga", 0.502, 0.0012, 0.0007], ["Ga", 0.6682, 0.3328, 0.0014], ["Ga", 0.8352, 0.6697, 0.9979], ["Ga", 0.8363, 0.1692, 0.9997], ["N", 0.1744, 0.6735, 0.0098], ["N", 0.3345, 0.0015, 0.0136], ["N", 0.1713, 0.1732, 0.0134], ["N", 0.3397, 0.5064, 0.0131], ["N", 0.5026, 0.836, 0.0131], ["N", 0.5036, 0.3368, 0.0141], ["N", 0.6724, 0.6712, 0.0135], ["N", 0.8399, 0.0062, 0.0135], ["N", 0.6714, 0.1695, 0.0135], ["N", 0.836, 0.5023, 0.013], ["N", 0.998, 0.8368, 0.0122], ["N", 0.0025, 0.3363, 0.0141], ["Ga", 0.1707, 0.6703, 0.0521], ["Ga", 0.3335, 0.9998, 0.0527], ["Ga", 0.1668, 0.1671, 0.0528], ["Ga", 0.3343, 0.5013, 0.0525], ["Ga", 0.5002, 0.8334, 0.0524], ["Ga", 0.4999, 0.3338, 0.0534], ["Ga", 0.668, 0.6678, 0.0526], ["Ga", 0.8344, 0.0004, 0.0527], ["Ga", 0.6674, 0.1666, 0.0529], ["Ga", 0.8322, 0.5008, 0.0532], ["Ga", 0.999, 0.8338, 0.0519], ["Ga", 0.9998, 0.3318, 0.0535], ["N", 0.0, 0.5, 0.0658], ["N", 0.1667, 0.8333, 0.0658], ["N", 0.0, 0.0, 0.0658], ["N", 0.1667, 0.3333, 0.0658], ["N", 0.3333, 0.6667, 0.0658], ["N", 0.3333, 0.1667, 0.0658], ["N", 0.5, 0.5, 0.0658], ["N", 0.6667, 0.8333, 0.0658], ["N", 0.5, 0.0, 0.0658], ["N", 0.6667, 0.3333, 0.0658], ["N", 0.8333, 0.6667, 0.0658], ["N", 0.8333, 0.1667, 0.0658], ["Ga", 0.0, 0.5, 0.1056], ["Ga", 0.1667, 0.8333, 0.1056], ["Ga", 0.0, 0.0, 0.1056], ["Ga", 0.1667, 0.3333, 0.1056], ["Ga", 0.3333, 0.6667, 0.1056], ["Ga", 0.3333, 0.1667, 0.1056], ["Ga", 0.5, 0.5, 0.1056], ["Ga", 0.6667, 0.8333, 0.1056], ["Ga", 0.5, 0.0, 0.1056], ["Ga", 0.6667, 0.3333, 0.1056], ["Ga", 0.8333, 0.6667, 0.1056], ["Ga", 0.8333, 0.1667, 0.1056], ["N", 0.1667, 0.6667, 0.1187], ["N", 0.3333, 1.0, 0.1187], ["N", 0.1667, 0.1667, 0.1187], ["N", 0.3333, 0.5, 0.1187], ["N", 0.5, 0.8333, 0.1187], ["N", 0.5, 0.3333, 0.1187], ["N", 0.6667, 0.6667, 0.1187], ["N", 0.8333, 1.0, 0.1187], ["N", 0.6667, 0.1667, 0.1187], ["N", 0.8333, 0.5, 0.1187], ["N", 0.0, 0.8333, 0.1187], ["N", 1.0, 0.3333, 0.1187], ["Ga", 0.1667, 0.6667, 0.1585], ["Ga", 0.3333, 1.0, 0.1585], ["Ga", 0.1667, 0.1667, 0.1585], ["Ga", 0.3333, 0.5, 0.1585], ["Ga", 0.5, 0.8333, 0.1585], ["Ga", 0.5, 0.3333, 0.1585], ["Ga", 0.6667, 0.6667, 0.1585], ["Ga", 0.8333, 1.0, 0.1585], ["Ga", 0.6667, 0.1667, 0.1585], ["Ga", 0.8333, 0.5, 0.1585], ["Ga", 0.0, 0.8333, 0.1585], ["Ga", 1.0, 0.3333, 0.1585], ["N", 0.0, 0.5, 0.1715], ["N", 0.1667, 0.8333, 0.1715], ["N", 0.0, 0.0, 0.1715], ["N", 0.1667, 0.3333, 0.1715], ["N", 0.3333, 0.6667, 0.1715], ["N", 0.3333, 0.1667, 0.1715], ["N", 0.5, 0.5, 0.1715], ["N", 0.6667, 0.8333, 0.1715], ["N", 0.5, 0.0, 0.1715], ["N", 0.6667, 0.3333, 0.1715], ["N", 0.8333, 0.6667, 0.1715], ["N", 0.8333, 0.1667, 0.1715], ["Ga", 0.0, 0.5, 0.2113], ["Ga", 0.1667, 0.8333, 0.2113], ["Ga", 0.0, 0.0, 0.2113], ["Ga", 0.1667, 0.3333, 0.2113], ["Ga", 0.3333, 0.6667, 0.2113], ["Ga", 0.3333, 0.1667, 0.2113], ["Ga", 0.5, 0.5, 0.2113], ["Ga", 0.6667, 0.8333, 0.2113], ["Ga", 0.5, 0.0, 0.2113], ["Ga", 0.6667, 0.3333, 0.2113], ["Ga", 0.8333, 0.6667, 0.2113], ["Ga", 0.8333, 0.1667, 0.2113], ["N", 0.1667, 0.6667, 0.2243], ["N", 0.3333, 1.0, 0.2243], ["N", 0.1667, 0.1667, 0.2243], ["N", 0.3333, 0.5, 0.2243], ["N", 0.5, 0.8333, 0.2243], ["N", 0.5, 0.3333, 0.2243], ["N", 0.6667, 0.6667, 0.2243], ["N", 0.8333, 1.0, 0.2243], ["N", 0.6667, 0.1667, 0.2243], ["N", 0.8333, 0.5, 0.2243], ["N", 0.0, 0.8333, 0.2243], ["N", 1.0, 0.3333, 0.2243], ["H", 0.3333, 1.0, 0.245], ["H", 0.1667, 0.1667, 0.245], ["H", 0.3333, 0.5, 0.245], ["H", 0.5, 0.8333, 0.245], ["H", 0.6667, 0.6667, 0.245], ["H", 0.6667, 0.1667, 0.245], ["H", 0.8333, 0.5, 0.245], ["H", 0.0, 0.8333, 0.245], ["H", 1.0, 0.3333, 0.245], ["O", 0.359, 0.7345, 0.6984], ["O", 0.0977, 0.4362, 0.7889], ["Al", 0.0287, 0.6163, 0.8798], ["Al", 0.6484, 0.1232, 0.7946], ["O", 0.2855, 0.2734, 0.6541], ["O", 0.0304, 0.3693, 0.7219], ["Al", 0.6278, 0.0612, 0.6285], ["O", 0.8753, 0.6279, 0.8738], ["O", 0.5275, 0.0439, 0.6978], ["O", 0.6357, 0.327, 0.9638], ["O", 0.8574, 0.169, 0.9631], ["O", 0.0392, 0.4913, 0.67], ["Al", 0.9529, 0.9312, 0.7419], ["Al", 0.4943, 0.1637, 0.9507], ["O", 0.1411, 0.7222, 0.8524], ["O", 0.6194, 0.5965, 0.8653], ["O", 0.159, 0.3185, 0.6062], ["O", 0.5092, 0.9751, 0.8587], ["Sr", 0.0126, 0.1972, 0.7824], ["O", 0.1244, 0.8678, 0.8037], ["Al", 0.0365, 0.7225, 0.8257], ["Sr", 0.4937, 0.6676, 0.6366], ["O", 0.2641, 0.9445, 0.692], ["O", 0.809, 0.2753, 0.7878], ["Al", 0.5505, 0.6825, 0.9503], ["O", 0.8214, 0.6277, 0.9613], ["Al", 0.504, 0.1293, 0.8485], ["O", 0.3303, 0.1818, 0.6073], ["O", 0.9933, 0.8113, 0.6712], ["O", 0.0424, 0.0638, 0.9616], ["Sr", 0.602, 0.4026, 0.6383], ["O", 0.289, 0.5072, 0.6642], ["Al", 0.369, 0.4154, 0.6786], ["Al", 0.2715, 0.2353, 0.739], ["Sr", 0.6763, 0.0269, 0.931], ["O", 0.0419, 0.6352, 0.7095], ["O", 0.3448, 0.1651, 0.9638], ["O", 0.9898, 0.9965, 0.6074], ["O", 0.0134, 0.816, 0.7319], ["Al", 0.6649, 0.4879, 0.9493], ["O", 0.3932, 0.1767, 0.7347], ["O", 0.7305, 0.8719, 0.8468], ["Al", 0.0327, 0.6717, 0.7457], ["O", 0.3734, 0.4517, 0.9027], ["O", 0.037, 0.2571, 0.9155], ["O", 0.7892, 0.1101, 0.6087], ["Sr", 0.2616, 0.532, 0.7502], ["Al", 0.9492, 0.4514, 0.7862], ["Sr", 0.3607, 0.8675, 0.7864], ["O", 0.8673, 0.0188, 0.656], ["O", 0.3873, 0.6675, 0.9597], ["O", 0.5564, 0.5123, 0.8125], ["O", 0.1752, 0.0283, 0.9147], ["O", 0.3454, 0.7007, 0.6064], ["O", 0.6233, 0.6915, 0.9186], ["O", 0.9721, 0.4667, 0.6068], ["O", 0.5501, 0.5379, 0.6707], ["O", 0.6246, 0.9678, 0.8087], ["Al", 0.9903, 0.9084, 0.8065], ["O", 0.7762, 0.3373, 0.7009], ["O", 0.5087, 0.1456, 0.9164], ["O", 0.5372, 0.5233, 0.9639], ["O", 0.4589, 0.468, 0.6088], ["Sr", 0.6626, 0.3065, 0.7475], ["O", 0.3139, 0.4027, 0.8437], ["O", 0.9263, 0.1702, 0.8651], ["O", 0.094, 0.0982, 0.7352], ["Sr", 0.9975, 0.6477, 0.6354], ["Sr", 0.7228, 0.4571, 0.8328], ["Sr", 0.2214, 0.2224, 0.8825], ["Sr", 0.1607, 0.0148, 0.6412], ["O", 0.5463, 0.1779, 0.8135], ["O", 0.1868, 0.7077, 0.7592], ["Al", 0.9028, 0.013, 0.8541], ["Sr", 0.2152, 0.5213, 0.9231], ["Sr", 0.9527, 0.7859, 0.9207], ["O", 0.6757, 0.8431, 0.964], ["O", 0.7871, 0.6012, 0.6103], ["O", 0.1929, 0.8477, 0.6091], ["O", 0.4861, 0.0048, 0.6056], ["O", 0.3408, 0.1129, 0.8548], ["O", 0.9583, 0.5493, 0.8149], ["O", 0.8192, 0.921, 0.7209], ["O", 0.1543, 0.3606, 0.9644], ["O", 0.6859, 0.8373, 0.6091], ["O", 0.2651, 0.3028, 0.7701], ["Al", 0.8067, 0.7416, 0.8611], ["O", 0.0139, 0.0558, 0.8243], ["Al", 0.0205, 0.2096, 0.9495], ["Sr", 0.1777, 0.5164, 0.8355], ["O", 0.6932, 0.2145, 0.6475], ["Al", 0.8392, 0.9821, 0.6215], ["Al", 0.4791, 0.5507, 0.8401], ["O", 0.6256, 0.2819, 0.8656], ["Al", 0.224, 0.6103, 0.6756], ["O", 0.1445, 0.8772, 0.9628], ["Al", 0.6488, 0.2916, 0.9002], ["Al", 0.0848, 0.8082, 0.6993], ["Al", 0.3919, 0.8825, 0.6795], ["Al", 0.343, 0.8403, 0.6224], ["O", 0.8918, 0.5193, 0.7587], ["Sr", 0.5842, 0.9024, 0.7321], ["O", 0.2504, 0.7611, 0.6548], ["O", 0.2954, 0.3442, 0.7103], ["Al", 0.9357, 0.2842, 0.8902], ["O", 0.9253, 0.9013, 0.8774], ["O", 0.0347, 0.4584, 0.8784], ["Sr", 0.2897, 0.927, 0.8881], ["O", 0.505, 0.9159, 0.6493], ["Sr", 0.6454, 0.7493, 0.7933], ["Sr", 0.0215, 0.1817, 0.6985], ["Sr", 0.3499, 0.2544, 0.8123], ["Al", 0.5517, 0.5386, 0.8992], ["Al", 0.577, 0.8833, 0.8408], ["O", 0.1144, 0.6994, 0.9093], ["Sr", 0.9874, 0.3148, 0.6358], ["Al", 0.3021, 0.3164, 0.6196], ["O", 0.8834, 0.7521, 0.827], ["O", 0.7871, 0.2621, 0.9073], ["Al", 0.9604, 0.4496, 0.703], ["O", 0.6384, 0.4443, 0.9142], ["O", 0.4578, 0.7002, 0.8345], ["O", 0.4985, 0.2406, 0.68], ["O", 0.5135, 0.0289, 0.9643], ["O", 0.4747, 0.7356, 0.7643], ["Al", 0.1829, 0.038, 0.949], ["Sr", 0.7739, 0.7877, 0.681], ["Al", 0.6416, 0.2121, 0.681], ["O", 0.5744, 0.0705, 0.7619], ["O", 0.9056, 0.9103, 0.7762], ["Al", 0.4012, 0.1092, 0.704]]}, "definitions": "The barrier for holes is the channel's valence edge less the insulator's, and that for electrons is the insulator's conduction edge less the channel's. By our own rule, the glass's valence edge passes over one filled level for every 20 anions, which in oxides usually puts it 0.2 to 0.7 eV under the highest, and with nitrogen can put it further. Its conduction edge passes over up to as many empty levels that are spread over fewer than ten atoms.", "notes_on_the_results": {"known_limit": "Against 12 measured cases on GaN and SiC, ten of this method's conduction edges were within about 0.8 eV, as often high as low. MgO's was about 3 eV too low, and that of an oxide of Al and Ti 1.5 eV too high. So a change in the barrier for electrons between insulators was no better than predicting none. "}, "run_times": ["r²SCAN and HSE06 on the channel's crystal (4 atoms): 11 s on 16 vCPUs (Intel Xeon).", "melt, quench and vibrations of the glass with PET-MAD, 6 runs (115 atoms): 1,566 to 2,793 s each on 4 vCPUs (AMD EPYC).", "r²SCAN relaxation of the glass in the DFT code, 6 runs (115 atoms): 110 to 306 s each on 16 vCPUs (AMD EPYC, Intel Xeon).", "levels of the glass in the DFT code, once with HSE06 and twice with dielectric-dependent PBE0, 6 runs (115 atoms): 234 to 694 s each on 16 vCPUs (AMD EPYC, Intel Xeon).", "melt and quench of the insulator on the channel with PET-MAD, 10 runs (299 atoms): 1,103 to 1,937 s each on 16 vCPUs (AMD EPYC).", "r²SCAN relaxation of the stack in the DFT code, 10 runs (389 atoms): 391 to 664 s each on 16 vCPUs (AMD EPYC, Intel Xeon)."]}